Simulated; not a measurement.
{"formula": "Ag2VO2(PO4)", "space_group": "C2/m", "property": "surface energy and band edges", "of": {"face": "(2 0 1)", "termination": "2 Ag, with O at 0.20 Å beneath it as cut"}, "method": {"name": "r²SCAN on a slab, with HSE06 for the band edges that are marked so", "program": "dft", "known_error": "In our tests on ten faces, ionisation energies were on average 0.4 eV off in HSE06 and 0.8 in r²SCAN, and up to 1.1 and 1.7 too low (MgO), and seven faces' affinities 0.3 and 0.4 eV off on average, and up to 0.9 and 1.2; the surface energy is untested."}, "notes": ["The cut breaks 14.4 Ag–O (2.43 to 2.56 Å) and 3.6 V–O (2.30 Å) bonds per nm², besides 7.2 Ag–O (2.76 Å) contacts, for the two new faces together.", "The slab is bare and stoichiometric. A learned potential (PET-OMat) chose its cut and starting positions, from which r²SCAN relaxed it, with its middle held. A reconstruction may have been missed.", "The remaining notes are on the crystal's structure and ground state.", "r²SCAN puts Cu's and Ag's filled d levels too high, so such a compound's gap is typically 0.8 to 1.5 eV too narrow, and can close."], "structure": {"cell": {"a": 12.331, "b": 6.251, "c": 6.332, "beta": 90.43}, "sites": [["Ag", "8j", 0.1184, 0.2443, 0.1167], ["V", "4i", 0.3838, 0, 0.4111], ["P", "4i", 0.1523, 0, 0.6488], ["O", "4i", 0.0945, 0, 0.8614], ["O", "4i", 0.2769, 0, 0.678], ["O", "4i", 0.2979, 0, 0.2153], ["O", "4i", 0.4934, 0, 0.7062], ["O", "8j", 0.1186, 0.1983, 0.519]], "relaxed_in": "r²SCAN", "starting_structure": "a measured one from the Crystallography Open Database", "slab": {"atoms": 100, "thickness_A": 22.0, "surface_cell": {"a": 6.25, "b": 9.41, "gamma": 70.6}}}, "values": {"surface_energy_J_per_m2": 0.3, "ionisation_energy_eV": 6.74, "electron_affinity_eV": 4.74, "ionisation_energy_hse06_eV": 7.54, "electron_affinity_hse06_eV": 4.28, "gap_at_face_eV": 2.0, "tensile_surface_stress_averaged_over_directions_N_per_m": 0.4, "outer_atoms_move_out_from_slab_middle_A": {"Ag": -0.48}}, "ground_state": {"method": "r²SCAN", "program": "dft", "energy_above_hull_meV_per_atom": 0, "magnetic_order": "none"}, "run_times": {"this_property": ["The learned potential PET-OMat, first guess at the structure, which DFT may not use (20 atoms): 10 s on 4 vCPUs (AMD EPYC).", "The learned potential PET-OMat, screening and relaxations of candidate slabs, 3 runs (at most 128 atoms): from 4.1 min (1 face) to 22 min (14 faces) on 16 vCPUs (AMD EPYC), summing to 34 min.", "r²SCAN relaxation in a fixed cell, 4 runs (9 k-points, cell with vacuum): from 34 s (60 atoms, 8 steps) to 88 s (100 atoms, 10 steps) on 16 vCPUs (AMD EPYC), summing to 3.7 min.", "r²SCAN relaxation in a fixed cell, 2 runs (9 k-points, cell with vacuum): 4 s (40 atoms, 10 steps) and 5 s (60 atoms, 8 steps) on one H100 GPU.", "r²SCAN single point, 4 runs (16 k-points, cell with vacuum): from 22 s (60 atoms) to 56 s (100 atoms) on 16 vCPUs (AMD EPYC), summing to 2.6 min.", "r²SCAN single point, 8 runs: from 9 s (20 atoms, 4×4×4 k-mesh) to 3.5 min (60 atoms, 16 k-points, cell with vacuum) on 4 vCPUs, summing to 7.9 min.", "r²SCAN single point with band energies, 3 runs (16 k-points, cell with vacuum): from 47 s (60 atoms, bands at 16 k-points) to 90 s (100 atoms, bands at 15 k-points) on 16 vCPUs (AMD EPYC), summing to 3.5 min.", "r²SCAN single point with band energies (20 atoms, 36 k-points, bands at 1 k-point): 11 s on 4 vCPUs (AMD EPYC).", "HSE06 single point with band energies (20 atoms, 36 k-points, bands at 4 k-points): 22 s on 16 vCPUs (AMD EPYC).", "HSE06 single point, 3 runs (4 k-points, cell with vacuum): from 26 s (40 atoms) to 59 s (60 atoms) on 16 vCPUs (AMD EPYC), summing to 2.3 min.", "Together these used 13 vCPU-hours and 9 s of an H100.", "These runs were for 3 cuts of its faces together."]}}